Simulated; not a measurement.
{"formula": "Tl2CoF4", "space_group": "C2/m", "property": "altermagnetism and spin splitting", "method": {"name": "r²SCAN+U (U = 2.3 eV on Co)", "program": "dft", "known_error": "Its classing of a given order agreed with a second analysis for all 137 antiferromagnets in our tests, so it is as sure as the calculated order and structure."}, "notes": ["These values belong to the calculated collinear order, which may well not be the real one, and another order would have others.", "In the calculated order, spins are opposed in all of the Co–Co pairs at 4.11 Å and in none at 5.80 Å. The real crystal's pattern can be another.", "The values leave out spin–orbit coupling.", "The remaining notes are on the crystal's structure and ground state.", "In our tests on five chlorides and bromides, the gap in r²SCAN with a U was up to 1.5 eV too narrow. We have tested no fluoride, whose gap may be several eV too narrow.", "With spin–orbit coupling a gap in r²SCAN+U is usually too narrow, so it needn't be nearer the real one than the gap without.", "r²SCAN+U can choose the wrong magnetic order, or give one to a crystal that really has none.", "With a U, an order of the d orbitals can distort a crystal far more than it really does."], "values": {"is_altermagnet": false, "largest_spin_moment_within_a_sphere_μB": 2.62}, "structure": {"cell": {"a": 5.831, "b": 5.805, "c": 7.331, "beta": 108.98}, "sites": [["Tl", "4i", 0.3555, 0, 0.7005], ["Co", "2a", 0, 0, 0], ["F", "4e", 0.25, 0.25, 0], ["F", "4i", 0.1051, 0, 0.2907]], "relaxed_in": "r²SCAN+U (U = 2.3 eV on Co)", "starting_structure": "a calculated one from the Materials Project"}, "ground_state": {"method": "r²SCAN+U", "program": "dft", "energy_above_hull_meV_per_atom": 0, "magnetic_order": "antiferromagnetic"}, "notes_on_the_results": {"notes": ["It isn't an altermagnet, since a translation takes one spin's atoms to the other's, which makes the two spins' bands the same at every k-point. None of the orders that were searched is one.", "The remaining notes are on the crystal's structure and ground state.", "The crystal's relaxation began in space group I4/mmm with 7 atoms in the primitive cell, and didn't keep that symmetry."]}}